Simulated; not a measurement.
{"formula": "Y3AlO6", "space_group": "Cmc2_1", "property": "point defect", "of": {"defect": "Al on Y's site", "site": ["Y", "8b", 0.1927, 0.3941, 0.0447]}, "method": {"name": "HSE06 supercell at one k-point, with the atoms held where r²SCAN left them after a search in PBEsol, and corrected for its size", "program": "VASP 6.6.1, with our DFT code for the band gap and the permittivities, and pydefect 0.10.1 for the correction", "known_error": "This sort of defect wasn't checked systematically, but donors' levels deeper than 0.1 eV were 0.3 eV from measured ones on average, and anion vacancies' 0.5 eV."}, "notes": ["An electron that might trap itself beside it wasn't sought. This Al has its usual valence at a charge of 0, so at −2 the last electrons may be trapped on the host's atoms beside it. This Al has no valence electron left to give once the defect's charge is 0, so at +2 the further holes are on the host's atoms. Only the nearest neighbours are listed, so longer bonds may be left out.", "The remaining notes are on the crystal's structure and ground state.", "The gap in r²SCAN is typically 20 to 30% too narrow, by our tests."], "caution": "Some of these results are doubtful; see the notes after them.", "values": {"host_band_gap_eV": 6.08, "stable_charges": [2, 0, -2], "transition_levels": [{"charges": "+2/0", "above_valence_band_eV": 1.05, "below_conduction_band_eV": 5.02}, {"charges": "0/-2", "above_valence_band_eV": 5.36, "below_conduction_band_eV": 0.71}]}, "structure": {"cell": {"a": 8.818, "b": 11.051, "c": 5.355}, "sites": [["Y", "4a", 0, 0.1032, 0], ["Y", "8b", 0.1927, 0.3941, 0.0447], ["Al", "4a", 0, 0.3056, 0.5813], ["O", "4a", 0, 0.2864, 0.2539], ["O", "4a", 0, 0.4548, 0.7065], ["O", "8b", 0.153, 0.238, 0.7453], ["O", "8b", 0.1605, 0.0157, 0.2738]], "relaxed_in": "r²SCAN", "starting_structure": "a calculated one from the Materials Project"}, "ground_state": {"method": "r²SCAN", "program": "our DFT code", "energy_above_hull_meV_per_atom": 15, "magnetic_order": "none"}, "notes_on_the_results": {"notes": ["Charges from +2 to −2 were calculated, in a supercell of 80 atoms whose images lie 10.3 Å apart. There, at one mean-value k-point, away from Γ, VASP relaxed 21 defect structures with PBEsol, and then, with r²SCAN, the best at each charge that the defect held. A relaxation stops, often at its first step in the second functional, once it is predicted to gain under 4 meV more in the first or 8 meV in the second, and that gain is counted. One that runs out of steps may have up to 50 meV left. The size correction (after Kumagai and Oba) uses a static permittivity of 12.8 to 13.7 by axis. Of two sites it is on the one that is lowest at a charge of 0, by 1.00 eV in PBEsol. Its other charges were started only there, and on another site its levels may differ.", "VASP then ran HSE06 on five of the defect's structures and on the perfect cell, with the atoms held. Those are the states that were stable in r²SCAN or might become so, and the hybrid hasn't tested any other charge. The valence-band top is the perfect cell's highest level, moved by r²SCAN's step from its k-point to the true top, and the gap of 6.1 eV is HSE06's by our DFT code.", "As the Fermi level rises through the gap, the defect's charge goes from +2 to 0, then −2. (+2/0) lies 1.05 eV above the valence-band top and 5.02 eV below the conduction-band bottom. It takes more than one electron at once (negative U), and there the charge +1 lies 0.22 eV higher. (0/−2) lies 5.36 eV above the valence-band top and 0.71 eV below the conduction-band bottom. It takes more than one electron at once (negative U), and there the charge −1 lies 0.23 eV higher.", "Counting from the valence-band top, the study from r²SCAN's energies, in the same gap, has (+2/0) at 0.94 eV; (0/−2) at 5.44 eV.", "At a charge of 0, it has 5 O at 1.82 to 2.02 Å, where Y had 7 O at 2.18 to 2.57 Å (of which 2 O are now 3.14 to 3.32 Å away), and lies 0.5 Å off the site. At a charge of −2, it has 3 O at 1.83 to 1.89 Å, where Y had 7 O at 2.18 to 2.57 Å (of which 4 O are now 2.89 to 3.39 Å away), and lies 0.6 Å off the site, and one O atom has moved 0.8 Å away from the defect's site. At a charge of +2, it has 4 O at 1.76 to 1.83 Å, where Y had 7 O at 2.18 to 2.57 Å (of which 3 O are now 2.47 to 3.37 Å away), and lies 0.7 Å off the site, and one O atom has moved 1.2 Å towards the defect's site, and two O have formed a bond of 1.51 Å.", "At a charge of +2, HSE06 leaves a force of 0.8 eV/Å, net of any in the perfect cell, on an atom, so that state might gain up to some tenths of an eV by relaxing.", "In the study in r²SCAN, but for the move of the valence-band top to HSE06's, the last hole at a charge of +2 is bound hardly more deeply, if at all, than one that traps itself in the perfect crystal, which gains 0.62 eV with its self-interaction avoided. So it may belong or pass to the host, and that charge may not be stable. In the study in r²SCAN, the last electron at a charge of −2 is bound hardly more deeply, if at all, than one that traps itself in the perfect crystal, which gains 0.61 eV with its self-interaction avoided. So it may belong or pass to the host, and that charge may not be stable. HSE06 often makes so wide a gap too narrow, by a few tenths of an eV or, in the widest, by over 2 eV, so levels may lie further from one edge or both than is given, and one just inside the true gap may be missed.", "The remaining notes are on the crystal's structure and ground state.", "Learned potentials relaxed some other structures of this formula and put them higher, and DFT didn't calculate them, so one may still be lower."]}, "run_times": {"this_property": ["Our DFT code, r²SCAN single point (20 atoms, 48 k-points): 19 s on 4 vCPUs (Intel Xeon Platinum 8488C).", "Our DFT code, HSE06 single point with band energies (20 atoms, 36 k-points, bands at 5 k-points): 1.9 min on 16 vCPUs (AMD EPYC).", "Our DFT code, r²SCAN single point with band energies (20 atoms, 90 k-points, bands at 4 k-points): 14 s on 4 vCPUs (AMD EPYC 9R45).", "Our DFT code, r²SCAN DFPT Γ-point phonons, permittivity and Born charges with their ground state (20 atoms, 48 k-points, further k-points of its own for the field's response): 39 s on 16 vCPUs (AMD EPYC).", "pydefect, finite-size charge corrections, 24 runs: 2 to 3 s each on 4 vCPUs, summing to 50 s.", "Its runs, timed or not, include those on the perfect crystal, and the semilocal search for the defect's structures."]}}